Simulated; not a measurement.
{"material": "amorphous Ti₃₈Zr₃₀Nb₁₉Si₁₃ oxide", "nominal_atomic_percent": {"Nb": 6.14, "O": 67.69, "Si": 4.2, "Ti": 12.28, "Zr": 9.69}, "how_its_cells_were_made": "The learned potential PET-MAD-S 1.6 cooled 6 melts of about 99 atoms (starting temperature 3400 to 3900 K) at 76 to 86 K/ps, with its pressure corrected to DFT's, to 45% of their starting temperature, and then to 300 K in a few ps. VASP, in r²SCAN+rVV10 without spin, then relaxed each glass's atoms and volume at 0 K. Springs kept the hot anions from pairing. So fast a quench leaves more disorder than a real glass has, and the composition may really crystallise or unmix.", "cell": "Number 5 of 6. One cell's values scatter about the glass's.", "atoms_in_the_cell": {"Nb": 6, "O": 67, "Si": 4, "Ti": 12, "Zr": 10}, "structure": {"method": "A learned potential's quench, last relaxed in r²SCAN+rVV10 by our DFT code.", "cubic_cell_side_angstrom": 10.616, "positions_angstrom": {"Nb": [[3.38, 1.89, 5.83], [1.68, 9.84, 4.04], [9.31, 1.17, 3.52], [5.93, 6.29, 2.29], [5.33, 3.16, 3.08], [5.95, 3.92, 8.31]], "O": [[5.63, 0.03, 4.63], [2.11, 8.69, 7.64], [7.73, 0.22, 0.36], [5.6, 7.49, 3.75], [7.8, 6.45, 1.87], [7.23, 4.84, 9.11], [10.47, 7.7, 6.96], [3.98, 10.1, 1.52], [4.97, 2.1, 6.78], [6.22, 7.42, 6.15], [1.65, 6.88, 2.48], [1.27, 8.18, 4.97], [4.92, 0.06, 9.71], [1.35, 10.03, 2.18], [3.76, 2.58, 4.17], [7.31, 8.45, 8.47], [5.8, 4.79, 6.44], [9.75, 3.93, 6.26], [6.42, 4.32, 1.89], [5.12, 2.77, 9.71], [6.47, 8.93, 1.75], [9.74, 6.61, 9.08], [1.99, 4.69, 3.78], [0.67, 1.57, 9.67], [10.19, 5.12, 3.35], [1.91, 2.97, 6.26], [10.24, 4.18, 8.6], [9.71, 9.66, 8.73], [9.03, 3.18, 4.02], [2.76, 0.22, 5.19], [4.13, 6.88, 1.56], [2.13, 3.59, 9.13], [8.35, 9.32, 6.33], [1.48, 6.23, 8.22], [8.57, 10.18, 2.69], [10.16, 1.01, 1.19], [9.39, 5.08, 0.54], [4.52, 5.04, 8.92], [6.07, 6.54, 0.14], [8.37, 5.91, 6.7], [2.74, 0.92, 7.78], [4.77, 5.15, 3.62], [8.67, 2.35, 9.82], [8.3, 1.03, 5.02], [1.25, 4.28, 1.22], [10.38, 1.66, 7.34], [7.32, 5.39, 4.0], [3.19, 8.8, 3.45], [1.62, 9.79, 10.22], [8.73, 8.41, 0.48], [9.59, 7.47, 4.11], [6.41, 2.81, 4.53], [2.89, 5.57, 10.57], [3.49, 8.3, 10.15], [8.32, 2.34, 1.91], [2.91, 1.75, 0.41], [10.43, 10.16, 4.59], [0.75, 5.74, 5.72], [5.52, 1.6, 2.06], [3.91, 3.85, 1.54], [0.97, 7.3, 0.1], [4.81, 7.67, 8.38], [7.44, 2.9, 7.19], [7.62, 0.51, 7.9], [3.53, 6.58, 5.93], [0.53, 1.79, 3.8], [5.35, 9.75, 7.14]], "Si": [[6.01, 8.27, 7.47], [8.32, 9.68, 7.95], [8.72, 1.5, 0.55], [7.92, 9.52, 1.33]], "Ti": [[0.58, 6.52, 3.92], [1.26, 0.74, 0.48], [4.38, 6.68, 10.05], [4.55, 0.93, 0.58], [5.16, 6.18, 5.29], [1.41, 2.14, 8.13], [9.99, 5.68, 7.26], [2.59, 5.1, 2.12], [9.16, 2.71, 8.08], [9.8, 8.61, 5.45], [3.57, 3.73, 10.25], [1.92, 7.06, 6.67]], "Zr": [[8.53, 4.48, 2.33], [0.45, 3.64, 4.68], [5.14, 9.44, 3.19], [7.79, 4.27, 5.52], [0.71, 5.26, 10.12], [2.44, 8.41, 1.27], [3.74, 9.67, 8.51], [0.51, 8.3, 9.0], [8.16, 6.59, 10.42], [6.62, 0.9, 6.16]]}}, "density": {"method": "The volume that VASP's r²SCAN+rVV10 gave after the learned potential's quench.", "known_error": "It was 4% from the measured density (root mean square) in 45 oxide glasses and dense films.", "g_per_cm3": 4.48}, "thermal_conductivity": {"method": "Calculated by the harmonic theory of Allen and Feldman, in r²SCAN+rVV10 without spin, by our plane-wave PAW DFT code. That relaxed the cell's atoms again at its volume, to 0.003 eV/Å, and found its force constants by perturbation theory, at 500 eV and Γ. They were interpolated to 4×4×4 wavevectors, with the long-ranged forces of the Born charges. A mode's diffusivity sums its couplings to the others by the heat flux, and we gave that sum's delta function a Gaussian's standard deviation of 1.2 meV, which is four spacings of the lower half of the modes. The modes have Bose–Einstein statistics, and the structure is frozen at every temperature. Anharmonicity, the long free paths of sound waves, any electrons' heat and a film's interfaces are left out.", "known_error": "It usually reads low, and it failed its check on films. For about 55 bulk oxide glasses at room temperature, it gave a median 0.8 of the measured value, and 0.65 to 1.1 for eight in ten. About a quarter of those were measured as diffusivities, which we multiplied by our own heat capacities. For 19 oxide and nitride films the median was 0.8 too, but that range was 0.5 to 1.6, and it predicted the changes between one laboratory's films no better than assuming none. In–Zn and In–Ga–Zn oxides read 0.45 to 0.75, and no oxide of Hf or Zr could be checked. Other temperatures are nearly unchecked, and the cold values can be much lower still, as Si₃N₄'s was at 100 K.", "at_300_k_w_per_m_k": 0.984, "along_x_y_and_z_at_300_k_w_per_m_k": [1.01, 0.924, 1.02], "by_temperature_w_per_m_k": {"100 K": 0.456, "150 K": 0.654, "200 K": 0.8, "250 K": 0.907, "300 K": 0.984, "400 K": 1.08, "500 K": 1.14, "600 K": 1.17}}, "dielectric_response": {"method": "Perturbation theory in r²SCAN+rVV10 by our DFT code, on a shifted 2×2×2 mesh, with the ions' part from the harmonic modes at Γ. One soft mode can dominate that part in a cell.", "known_error": "These weren't themselves checked against measurements. In 356 oxide cells both constants were a median 2% above those of a method in VASP, whose static constant erred by about 25% against measured oxides. That one was 1.6 to 1.8 times too high for five of nine films with much La or Zr, and only 0.4 to 0.6 of the four highest measured constants, those of Nb₂O₅, SrTa₂O₆, LaLuO₃ and a bismuth borate.", "electronic_dielectric_constant": 4.72, "static_dielectric_constant": 20.0, "mean_born_charges_e": {"Nb": 6.03, "O": -2.42, "Si": 3.84, "Ti": 4.78, "Zr": 5.33}}, "run_times": ["r²SCAN+rVV10 relaxation, perturbation theory with a field and Allen–Feldman sums in our DFT code (99 atoms): 520 s on 16 vCPUs (AMD EPYC)."]}